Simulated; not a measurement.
{"formula": "MoCo5", "space_group": "P-62m", "property": "magnetic ground state among collinear orders", "method": {"name": "r²SCAN", "program": "dft", "known_error": "On metals of V to Ni other than oxides and halides in our tests, it told rightly whether a magnet has a net moment or is an antiferromagnet in 82 of 96, made strong magnets' net moments 14% too large on average, and gave moments to 13 of 22 that have no magnetic order. Its competing phases and elements may have used any of our builds. Put on one zero, their energies agreed within 0.13 meV per atom in nine of ten, but about one magnetic run in fifty ended in another state."}, "notes": ["The moments are spins alone, and a site's is that within a sphere whose radius is about 0.4 of its atom's shortest bond.", "A label such as Co1 counts that element's sites, in the structure's order.", "Moments that are too large can reverse the polarisation's sign, as they do in iron.", "r²SCAN puts the magnetic metals Cr, Fe and Co too low in energy beside many of their compounds, so one that has been made can seem unstable, most of all where that element is among its competing phases.", "In our tests r²SCAN made most magnetic metals' net moments too large, a few by over half. A weak moment can be several times too large, and even a large one may not be real."], "caution": "Some of these results are doubtful; see the notes after them.", "structure": {"cell": {"a": 4.374, "c": 4.1}, "sites": [["Mo", "1a", 0, 0, 0], ["Co", "2c", "1/3", "2/3", 0], ["Co", "3g", 0.3498, 0, 0.5]], "relaxed_in": "r²SCAN", "starting_structure": "a calculated one from the Alexandria database"}, "values": {"magnetic_order": "ferromagnetic", "kind_of_order_is_decided_in_this_method": true, "net_moment_μB_per_formula_unit": 6.63, "magnetisation_T": 1.14, "site_moments_μB": {"Mo": -0.44, "Co1": 1.42, "Co2": 1.63}, "spin_polarisation_at_fermi_level_percent": -44, "list_of_orders": [{"order": "parallel spins", "energy_meV_per_magnetic_atom": 0}, {"order": "spins opposed in 1/3 of the Co2–Co2 pairs at 2.47 Å, 1/6 of the Co1–Co2 pairs at 2.50 Å and none of the Co2–Co2 pairs at 4.10 Å", "energy_meV_per_magnetic_atom": 21}, {"order": "spins opposed in none of the Co2–Co2 pairs at 2.47 Å, half of the Co1–Co2 pairs at 2.50 Å and all of the Co2–Co2 pairs at 4.10 Å", "energy_meV_per_magnetic_atom": 33}]}, "ground_state": {"method": "r²SCAN", "program": "dft", "energy_above_hull_meV_per_atom": 174}, "notes_on_the_results": {"notes": ["By their coarse meshes of k-points, the list's energies can be several meV off.", "The polarisation is averaged over about 0.1 eV, and is negative since it favours the minority spin.", "The opposed moments on Mo are too small to count in the order's name, and over 0.5 μB they would make it ferrimagnetic.", "This is the lowest state found from 12 collinear starts. The list's distances and energies, per Co, are from rougher runs with fewer k-points, on the structure relaxed from parallel spins. With the two compared states relaxed and with the full k-points, the best other state lies 9.6 meV per Co higher. The list leaves out further states, from +58 up.", "The best other state, which lay at +21 meV per Co in the rougher runs, has relaxed into a structure that differs from the ground state's by a strain of up to 1.7% and shifts of up to 0.08 Å. A start with parallel spins that is relaxed from there reaches no clearly lower form."]}}